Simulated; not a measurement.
{"formula": "TiFePd2", "space_group": "P4/mmm", "property": "optical response and colour of a metal", "method": {"name": "r²SCAN", "program": "dft", "known_error": "In our tests on 21 metals, its reflectance near 633 nm missed the measured one by 4 percentage points in the median, but by 19 to 28 in copper, TiN and AuAl₂, and in an earlier test by 38 in VN."}, "notes": ["The spectrum is that of independent particles, without local fields or spin–orbit coupling. The free electrons' damping isn't calculated, but taken as 0.1 eV. The transitions between bands are smeared by 0.1 eV, and their lifetimes, which would smooth peaks and dips, are left out.", "A reflectance is a flat surface's at normal incidence, and the colour is that of its mirror reflection in daylight. They and ε are means over polarisations. The film is free-standing and has that mean ε, and the sunlight is AM1.5G. The sphere is far smaller than the wavelength, and a value for a range is a mean over photon energy.", "These are the figures of the magnetic order that is given, and can change much with that order. The plasma energy and colour can be far off if the moments are false.", "The lowest plasmon is taken as the first energy at which ε₁ rises through zero with an ε₂ under 2, or under 5 if that zero is sharp. The strongest peak of energy loss can lie far higher. Over 8 eV ε₁ often grazes zero, so the plasmon can be many eV wide, and another zero could have counted. Its energy hasn't been tested against measurement.", "The remaining notes are on the crystal's structure and ground state.", "r²SCAN puts the magnetic metals Cr, Fe and Co too low in energy beside many of their compounds, so one that has been made can seem unstable, most of all where that element is among its competing phases.", "r²SCAN can give a metal moments that are too large, or that the real one lacks, and can choose the wrong order."], "structure": {"cell": {"a": 3.858, "c": 3.832}, "sites": [["Ti", "1a", 0, 0, 0], ["Fe", "1c", 0.5, 0.5, 0], ["Pd", "2e", 0, 0.5, 0.5]], "relaxed_in": "r²SCAN", "starting_structure": "a calculated one from the Alexandria database"}, "values": {"unscreened_plasma_energy_of_free_electrons_eV": 4.06, "least_unscreened_plasma_energy_over_polarisations_eV": 3.94, "polarisation_of_plasmon_and_onset": "none, as they are those of the mean ε", "lowest_plasmon_eV": 10.33, "interband_onset_eV": null, "reflectance_percent": {"450 nm": 63, "550 nm": 62, "633 nm": 59, "650 nm": 59}, "permittivity_at_633_nm": {"ε1": 5.7, "ε2": 34}, "interband_ε2": {"0.5 eV": 31, "0.75 eV": 27, "1 eV": 27, "1.25 eV": 31, "1.5 eV": 39, "2 eV": 34, "3 eV": 16, "5 eV": 7.5}, "colour_CIELAB": {"L*": 83, "a*": -1, "b*": -1, "C*": 2}, "sunlight_absorbed_by_an_opaque_piece_percent": 40, "daylight_through_a_10_nm_film_percent": 12, "width_of_hyperbolic_range_eV": 0.0, "absorption_of_a_small_sphere_in_water_um2_per_um3": {"400 to 700 nm": 10, "700 to 1350 nm": 3.2}, "mean_interband_ε2_from_800_to_2500_nm": 30}, "ground_state": {"method": "r²SCAN", "program": "dft", "energy_above_hull_meV_per_atom": 61, "magnetic_order": "ferrimagnetic"}, "notes_on_the_results": {"notes": ["The free electrons' plasma energy is 4.06 eV (3.9 across c and 4.3 along c). The mean ε₁ first rises through zero at 0.68 eV, but with an ε₂ of 32 that is too damped to count as a plasmon. The lowest zero that is sharp, or has little loss, is the plasmon at 10.33 eV.", "Up to 8 eV, the mean ε₂ of the transitions between bands has local peaks of 39 at 1.5 eV and 16 at 3.8 eV. It is already over 1 at 0.3 eV, the lowest energy that is looked at, so no onset is given. A clear window, in which it stays under 1 just above the plasmon, is looked for only where the plasmon lies under 5 eV.", "At 633 nm, depending on the polarisation, it reflects 61% across c and 57% along c, a contrast of 4 points.", "The absorption of a small sphere of it in water has no strong, clear peak between 0.5 and 5 eV, but rises to 69 μm² per μm³ by 5 eV. The sphere's plasmon needs ε₁ near −3.5 and a small ε₂.", "From 3.19 eV to 3.72 eV, ε₁ is negative for one polarisation and positive for another, and that is the widest of several such stretches. But to count as hyperbolic it has to be larger in size than ε₂ in both, and no such range is 0.05 eV wide. Within that stretch it comes nearest at 3.36 eV, where ε is −4.2 + 13i across c and 3.8 + 14i along c."]}, "run_times": {"this_property": ["r²SCAN single point with independent-particle optics (4 atoms, 3,456 k-points, 72 bands, k·p interpolation between the k-points, spin-polarised): 2.9 min on 4 vCPUs (Intel Xeon)."]}}